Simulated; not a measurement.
{"step": "CF3C(O)CC(CF3)O* → CC(CF3)O* + CF3CO*", "face": "Ru(0001)", "about": "Part of a network of reactions for the thermal atomic layer deposition of Ru on itself. The slab was cut from the crystal at rev-vdW-DF2's lattice (a = 2.711, c = 4.276 Å), and is 6.4 Å thick, with its lowest 50% of atoms held. In rev-vdW-DF2's tests of this slab with Cl, CO and an adatom, a finer k-mesh than the energies' moved an energy of adsorption by up to 0.01 eV (0.5%), a wider cell (where the site was the same) by 0.01 eV (0.6%), and more held layers by 0.07 eV (3.3%), where the percentages are of those energies' mean size.", "method": "Plane-wave PAW DFT in our DFT code. rev-vdW-DF2 made the structures and vibrations, from starts that learned potentials proposed, and r²SCAN+rVV10, optB88-vdW and RPBE are single points on those structures. optB88-vdW is close kin to rev-vdW-DF2, so their agreement shows little, and RPBE has no dispersion, so it binds large fragments too weakly. A star marks what is adsorbed. Each fragment is alone in its cell on a clean face, where a film that grows is crowded and rough. Energies are electronic, with no zero-point energy unless they say so. The slab is Ru100, with its lowest 50 atoms held, in a cell of 1.59 nm² by 25 Å, with a dipole correction. Its k-mesh is 2×2 shifted for structures and 3×3 shifted for energies, which are extrapolated from a Gaussian smearing of 0.2 eV. Each energy had a search for lower electronic states. rev-vdW-DF2's also tested for a magnet, and the other methods have spin only where it found one. Wavenumbers are with the slab held still, so by the reduced mass the stretch of a bond to one of its atoms is too low, by up to about half where that atom is much the lighter. Reactants and products are each at their lowest found, and apart, from runs that aren't among those timed here. Atoms count as bonded within 1.22 times the sum of their covalent radii plus 0.1 Å, and hollows of different stacking aren't told apart.", "search": "The learned potential PET-MAD began 18 scans and 40 guesses with the bonds half made, and refined the lowest, which it also tried at 24 other places. Another learned potential climbed from 32 copies of the lowest tops. DFT tried 3 of the lowest paths, and a lower one may exist. Moves between sites and conformers are taken to be faster than the step. One calculator jumped between all these structures, which is the likely cause of any warning on its trajectory's energy.", "known_errors": ["Against 15 barriers of small molecules on Ru, Rh, Ir and NiAl, derived from measurements (three are those of functionals that match molecular beams, one of them RPBE), the mean absolute error was 0.41 eV (46% of the mean size) in rev-vdW-DF2, 0.50 (55%) in r²SCAN+rVV10, 0.35 (39%) in optB88-vdW and 0.16 (18%) in RPBE. On average rev-vdW-DF2 put the 7 from the gas 0.56 eV (77%) too low, the 5 splittings on the surface 0.29 eV (31%) too low and the 3 recombinations 0.28 eV (22%) too high. In rev-vdW-DF2, 29 differences between them of over 0.2 eV (0.87 on average) were 58% off, and 86% had the right sign. So rev-vdW-DF2 missed our pass mark (0.2 eV and 25%, with differences under 50% off and 85% right in sign). RPBE met it. Trends between faces are barely tested. No measured case had a halogen, a precursor or a large ligand, or was on Mo or a silicide.", "A random 162 steps were searched again on PET-MAD alone, about three times as hard and from another seed. In rev-vdW-DF2 its top was over 0.1 eV lower (about 14% of a typical barrier) in 24, and that much higher in 11. Only 10 of the lower ones were converged saddles that lead to the products, and those were at most 0.5 eV lower.", "As a test of the program alone, VASP made r²SCAN+rVV10 single points on the same structures for 1099 steps of smaller fragments without spin. Its barriers differed from our DFT code's by a mean 0.004 eV (0.6% of their mean size), and by at most 0.03."], "outcome": "The top is a saddle that was converged on DFT's forces, with a negative curvature along its mode. DFT relaxations from its two sides gave the structures before and after it. Those could stop at 0.05 eV/Å, so either may be a shelf and no true minimum.", "top_above_the_reactants_eV": {"rev-vdW-DF2": 0.66, "r²SCAN+rVV10": 0.67, "optB88-vdW": 0.68, "RPBE": 0.64, "range": "0.04 eV, 6% of their mean size (0.02 eV without RPBE)"}, "reaction_energy_eV": {"rev-vdW-DF2": -0.11, "r²SCAN+rVV10": -0.13, "optB88-vdW": -0.1, "RPBE": -0.22, "range": "0.12 eV, 86% of their mean size (0.03 eV without RPBE)", "signs": "agree"}, "rates": {"about": "By transition-state theory, at kT/h over the highest in free energy of the top and the two sides, with no tunnelling, diffusion or count of equivalent paths. Where two fragments meet, a constant is per site, and is to be multiplied by both coverages. The adsorbate's atoms vibrate harmonically on a rigid slab, with imaginary modes and those under 50 cm⁻¹ raised to that, which understates the entropy of what is loosely bound.", "°C": [200, 300, 400], "forward": {"rev-vdW-DF2_zero_point_change_to_the_top_eV": -0.05, "rev-vdW-DF2_prefactor_over_the_top_at_300_°C_per_s": "4.8e+12", "log10_rate_constant_per_s": {"rev-vdW-DF2": [6.1, 7.3, 8.1], "r²SCAN+rVV10": [6.1, 7.3, 8.1], "optB88-vdW": [5.9, 7.1, 8.0], "RPBE": [6.3, 7.5, 8.3], "range": [0.4, 0.4, 0.3], "range_without_RPBE": [0.2, 0.2, 0.1]}}, "backward": {"rev-vdW-DF2_zero_point_change_to_the_top_eV": 0.02, "rev-vdW-DF2_prefactor_over_the_top_at_300_°C_per_s": "1.5e+12", "log10_rate_constant_per_s": {"rev-vdW-DF2": [3.8, 5.2, 6.3], "r²SCAN+rVV10": [3.4, 4.9, 6.0], "optB88-vdW": [3.6, 5.1, 6.2], "RPBE": [2.7, 4.4, 5.5], "range": [1.1, 0.8, 0.8], "range_without_RPBE": [0.4, 0.3, 0.3]}}}, "in_rev-vdW-DF2": {"apart": {"CF3C(O)CC(CF3)O*": "O to 2 Ru (×2); C to 1 Ru (×2); C to 2 Ru", "CC(CF3)O*": "C to 3 Ru; C to 1 Ru; O to 1 Ru", "CF3CO*": "O to 1 Ru; C to 2 Ru"}, "along_the_path": {"before": {"eV_against_the_top_on_the_structures_mesh": -0.68, "parting_C2–C3_Å": 1.43, "bonded": "O to 2 Ru (×2); C to 1 Ru (×2); C to 2 Ru"}, "top": {"eV_against_the_top_on_the_structures_mesh": 0.0, "parting_C2–C3_Å": 1.93, "bonded": "O to 1 Ru; C to 1 Ru (×2); C to 3 Ru; O to 2 Ru"}, "after": {"eV_against_the_top_on_the_structures_mesh": -0.73, "parting_C2–C3_Å": 2.87, "bonded": "O to 1 Ru (×2); C to 2 Ru; C to 3 Ru; C to 1 Ru"}}, "at_the_top": {"bonds_to_the_slab_Å": {"O1–Ru(s)": [2.12], "C2–Ru(s)": [2.04], "C3–Ru(s)": [2.01, 2.07, 2.13], "C4–Ru(s)": [2.22], "O5–Ru(s)": [2.11, 2.29]}, "own_bonds_Å": {"O1–C2": 1.28, "C2–C3": 1.93, "C3–C4": 1.43, "C4–O5": 1.4, "C4–C6": 1.52, "C6–F7": 1.35, "C6–F8": 1.35, "C6–F9": 1.36, "C2–C10": 1.54, "C10–F11": 1.34, "C10–F12": 1.36, "C10–F13": 1.35}, "bader_charge_e": -1.51, "bader_charges_e": {"O1": -1.03, "C2": 0.67, "C3": -0.46, "C4": 0.45, "O5": -0.94, "C6": 1.77, "F7": -0.63, "F8": -0.61, "F9": -0.63, "C10": 1.78, "F11": -0.61, "F12": -0.62, "F13": -0.64}, "work_function_eV": {"clean": 5.29, "with_it": 5.68}, "d_band_centre_of_the_bonded_atoms_when_clean_eV": -1.46, "largest_move_of_a_slab_atom_Å": 0.16, "wavenumbers_cm-1": "328i 36 47 56 62 66 82 151 161 189 202 220 239 284 313 380 394 442 446 456 498 506 553 558 610 640 659 702 786 881 982 1053 1073 1096 1123 1151 1174 1315 1326", "structure_Å": "O1 0.00 0.00 2.05; C2 1.28 -0.04 1.98; C3 1.97 -1.72 1.34; C4 1.62 -2.95 1.99; O5 2.61 -3.90 1.80; C6 0.80 -3.22 3.25; F7 -0.26 -2.40 3.36; F8 1.57 -3.06 4.36; F9 0.36 -4.50 3.24; C10 2.02 0.39 3.26; F11 1.40 -0.04 4.37; F12 2.05 1.75 3.30; F13 3.29 -0.05 3.28; Ru(s) -0.67 -0.18 0.04; Ru(s) 2.06 -0.14 0.11; Ru(s) 0.63 -2.62 0.03; Ru(s) 3.49 -2.60 0.13; Ru(s) 2.05 -4.91 0.04"}}, "notes": ["Whatever has over nine atoms other than H is in a wider cell than the rest. Each energy is taken against its own cell's clean slab."], "run_times": ["a search for a fragment's poses with the learned potential PET-MAD (113 atoms): 1,951 s on 16 vCPUs (Intel Xeon).", "a search for a step's saddles with the learned potential PET-MAD (113 atoms): 647 s on 16 vCPUs (Intel Xeon).", "rev-vdW-DF2 search for a saddle and its ends in our DFT code, with the learned potential PET-MAD choosing the steps, 2 runs (113 atoms): 2,044 to 2,394 s each on 16 vCPUs (Intel Xeon).", "rev-vdW-DF2 relaxation of a slab in our DFT code (100 atoms): 82 s on 16 vCPUs (AMD EPYC).", "rev-vdW-DF2 single point on a slab in our DFT code, with a search for lower electronic states, 3 runs (100 to 113 atoms): 47 to 1,218 s each on 16 vCPUs (AMD EPYC).", "r²SCAN+rVV10 single point on a slab in our DFT code, with a search for lower electronic states, 2 runs (100 to 113 atoms): 266 to 366 s each on 16 vCPUs (AMD EPYC).", "optB88-vdW single point on a slab in our DFT code, with a search for lower electronic states, 2 runs (100 to 113 atoms): 78 to 427 s each on 16 vCPUs (AMD EPYC, Intel Xeon).", "RPBE single point on a slab in our DFT code, with a search for lower electronic states, 2 runs (100 to 113 atoms): 54 to 283 s each on 16 vCPUs (AMD EPYC, Intel Xeon).", "searches for saddles and their ends with a learned potential, and not DFT (113 atoms): 22 s on one shared H100.", "rev-vdW-DF2 force constants of an adsorbate by finite differences in our DFT code, 3 runs (113 atoms): 668 to 1,616 s each on 16 vCPUs (AMD EPYC, Intel Xeon)."]}